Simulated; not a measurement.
{"formula": "Y2RuSn2", "space_group": "C2/m", "property": "band gap", "method": {"name": "HSE06, without phonons or spin–orbit coupling", "program": "dft", "known_error": "In our tests HSE06 closed several narrow gaps, of up to 0.3 eV, and an optical one of 0.75 eV. A zero can also be false where the real crystal has a lower symmetry."}, "caution": "The crystal's structure or ground state is in some doubt; see the notes after the results.", "values": {"band_gap_eV": 0.0, "band_gap_with_spin_orbit_eV": null}, "structure": {"cell": {"a": 10.999, "b": 4.438, "c": 10.976, "beta": 115.44}, "sites": [["Y", "4i", 0.0007, 0, 0.1691], ["Y", "4i", 0.1861, 0, 0.6268], ["Ru", "4i", 0.2804, 0, 0.1694], ["Sn", "4i", 0.3424, 0, 0.9475], ["Sn", "4i", 0.4716, 0, 0.6175]], "relaxed_in": "r²SCAN", "starting_structure": "a calculated one from the Alexandria database"}, "ground_state": {"method": "r²SCAN", "program": "dft", "energy_above_hull_meV_per_atom": 15, "band_gap_eV": 0.0, "band_gap_with_spin_orbit_eV": 0.0, "magnetic_order": "none"}, "notes_on_the_results": {"notes": ["HSE06 with spin–orbit coupling wasn't run, since so plain a metal would have no gap with it either.", "The remaining notes are on the crystal's structure and ground state.", "Learned potentials relaxed some other structures of this formula and put them higher, and DFT didn't calculate them, so one may still be lower."]}, "run_times": {"this_property": ["HSE06 single point with band energies (10 atoms, 100 k-points, bands at 10 k-points): 45 s on 16 vCPUs (AMD EPYC)."]}}